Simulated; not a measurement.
{"formula": "CuMg2GaS4", "space_group": "I-42m", "property": "point defect", "of": {"defect": "Co on Mg's site"}, "method": {"name": "HSE06 supercell at one k-point, with the atoms held where r²SCAN left them after a search in PBEsol, and corrected for its size", "program": "VASP 6.6.1, with our DFT code for the band gap and the permittivities, and pydefect 0.10.1 for the correction", "known_error": "Twelve levels of V to Ni in five semiconductors, none an oxide or halide, lay 0.2 eV too near the valence band on average and up to 0.75."}, "notes": ["Charges from +3 to −3 were calculated, in a supercell of 48 atoms whose images lie 10.3 Å apart. There, at one mean-value k-point, away from Γ, VASP relaxed 34 defect structures with PBEsol, and then, with r²SCAN, the best at each charge that the defect held. A relaxation stops, often at its first step in the second functional, once it is predicted to gain under 4 meV more in the first or 8 meV in the second, and that gain is counted. One that runs out of steps may have up to 50 meV left. The size correction (after Kumagai and Oba) uses a static permittivity of 7.5 to 7.7 by axis.", "VASP then ran HSE06 on four of the defect's structures and on the perfect cell, with the atoms held. Those are the states that were stable in r²SCAN or might become so, with any other spin that lay lowest in PBEsol but that neither of the two could hold, and the hybrid hasn't tested any other charge. The valence-band top is the perfect cell's highest level, moved by r²SCAN's step from its k-point to the true top, and the gap of 3.0 eV is HSE06's by our DFT code.", "The remaining notes are on the crystal's structure and ground state.", "r²SCAN puts Cu's and Ag's filled d levels too high, so such a compound's gap is typically 0.6 to 1.1 eV too narrow, and can close."], "caution": "Some of these results are doubtful; see the notes after them.", "structure": {"cell": {"a": 5.494, "c": 10.919}, "sites": [["Cu", "2a", 0, 0, 0], ["Mg", "4d", 0, 0.5, 0.25], ["Ga", "2b", 0, 0, 0.5], ["S", "8i", 0.2464, 0.2464, 0.384]], "relaxed_in": "r²SCAN", "starting_structure": "a calculated one, made by putting other elements into a structure from the Materials Project or the Crystallography Open Database and relaxing it with the learned potential PET-OMat"}, "values": {"stable_charges": null, "transition_levels": null}, "ground_state": {"method": "r²SCAN", "program": "our DFT code", "energy_above_hull_meV_per_atom": 38, "magnetic_order": "none"}, "notes_on_the_results": {"notes": ["Its levels in HSE06 aren't settled, since not every run finished soundly.", "Counting from the valence-band top, the study from r²SCAN's energies, in the same gap, has (0/−1) at 2.49 eV.", "These further numbers aren't settled. By HSE06's own states, at 0 and −1, (0/−1) lies 0.26 eV below the conduction-band bottom."]}, "run_times": {"this_property": ["Our DFT code, r²SCAN single point (8 atoms, 75 k-points): 9 s on 4 vCPUs (Intel Xeon Platinum 8124M).", "Our DFT code, HSE06 single point with band energies (8 atoms, 75 k-points, bands at 2 k-points): 36 s on 16 vCPUs (AMD EPYC).", "Our DFT code, r²SCAN single point with band energies (8 atoms, 147 k-points, bands at 4 k-points): 6 s on 4 vCPUs (Intel Xeon 6975P-C).", "Our DFT code, r²SCAN DFPT Γ-point phonons, permittivity and Born charges with their ground state (8 atoms, 5×5×5 k-mesh, further k-points of its own for the field's response): 28 s on 16 vCPUs (AMD EPYC).", "pydefect, finite-size charge corrections, 38 runs: 1 to 3 s each on 4 vCPUs, summing to 91 s.", "Its runs, timed or not, include those on the perfect crystal, and the semilocal search for the defect's structures."]}}